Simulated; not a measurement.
{"formula": "TlCrS2", "space_group": "P2_1/m", "property": "relaxed structure and formation energy", "method": {"name": "r²SCAN", "program": "our DFT code", "known_error": "On layered and molecular crystals in our tests, it missed measured formation enthalpies by 0.09 eV per atom on average, and without dispersion forces made volumes 4% too large. Its competing phases and elements may have used any of our builds. Put on one zero, their energies agreed within 0.13 meV per atom in nine of ten, but about one magnetic run in fifty ended in another state."}, "notes": ["A learned potential took the relaxation's first steps, and DFT finished it. No distortion of lower symmetry was looked for, except any that an order of spins or orbitals brings, so the crystal may be unstable against one.", "The values with spin–orbit coupling rest on a further run, with no atom moved and the spins started along c. All the others leave it out. In our tests on six compounds, our DFT code and VASP differed by 0.01 eV per atom on average in the coupling's effect on the formation energy.", "The hull is built from a list of measured and predicted phases of these elements, in the same method. Most of those were relaxed by a learned potential and then loosely by DFT, which in a few left the potential's cell as it was.", "In our tests the cohesive energies of 22 transition metals missed by 0.4 eV per atom on average, and a compound carries its elements' errors in proportion.", "Without spin–orbit coupling, which lowers free atoms of Tl, Pb, Bi and Po, the cohesive energy is too high.", "A label such as S1 counts that element's sites, in the structure's order.", "The formation energy is relative to hcp Tl, antiferromagnetic bcc Cr and orthorhombic S₈.", "Its gap is called direct or indirect in the zone of the magnetic cell, which is twice as large as the crystal's primitive cell and folds its bands.", "r²SCAN can choose the wrong magnetic order, or give one to a crystal that really has none."], "caution": "Some of these results are doubtful; see the notes after them.", "values": {"formation_energy_eV_per_atom": -0.842, "energy_above_hull_meV_per_atom": 8, "cohesive_energy_eV_per_atom": 3.71, "band_gap_eV": 0.71, "gap_is_direct": false, "least_direct_gap_eV": 0.93, "density_g_per_cm3": 6.18, "volume_Å3_per_atom": 21.52, "magnetic_order": "antiferromagnetic", "kind_of_order_is_decided_in_this_method": true, "net_moment_μB_per_formula_unit": 0.0, "formation_energy_with_spin_orbit_eV_per_atom": -0.811, "band_gap_with_spin_orbit_eV": 0.67, "dimensions_of_bonding": 2, "is_polar": false, "nearest_neighbours_Å": {"Cr–S": 2.41, "Tl–S": 2.94}, "neighbours": {"Tl": "3 S (1 at 2.94 and 2 at 2.96 Å), 1 Cr at 3.49 Å and 6 Tl (2 at 3.58, 2 at 3.64 and 2 at 3.73 Å)", "Cr": "6 S (2 at 2.41, 2 at 2.42 and 2 at 2.45 Å) [CrS₆ octahedron, angles 83 to 96°]", "S1": "3 Cr (2 at 2.41 and 1 at 2.42 Å) and 1 Tl at 2.94 Å", "S2": "3 Cr (1 at 2.42 and 2 at 2.45 Å) and 2 Tl at 2.96 Å"}, "shortest_distances_of_other_pairs_Å": {"Cr–Cr": 3.39}, "lowest_mixture_of_other_formulas": [{"formula": "TlCr3S5", "space_group": "C2/m", "share_of_atoms": 0.75, "formation_energy_eV_per_atom": -0.988, "structure_is_from": "the Materials Project"}, {"formula": "Tl2S", "space_group": "P3", "share_of_atoms": 0.25, "formation_energy_eV_per_atom": -0.436, "structure_is_from": "the Materials Project"}], "energy_above_that_mixture_meV_per_atom": 8}, "measured": ["Measured on TlCrS2 (phase not stated): saturation moment per atom 0.497 μB (powder, 3 K).", "Measured on TlCrS2 (R3m): volume 19.80 Å³/atom (diffraction)."], "structure": {"cell": {"a": 6.061, "b": 3.582, "c": 7.929, "beta": 90.94}, "sites": [["Tl", "2e", 0.2439, 0.25, 0.4306], ["Cr", "2e", 0.2622, 0.25, 0.9915], ["S", "2e", 0.5869, 0.25, 0.1733], ["S", "2e", 0.9089, 0.25, 0.8447]], "relaxed_in": "r²SCAN", "before_relaxation": {"source": "a guess, made by putting other elements into another crystal's structure, and relaxing or resizing it with learned potentials", "space_group": "P-3m1", "cell": {"a": 3.596, "c": 7.424}, "sites": [["Tl", "1a", 0, 0, 0], ["Cr", "1b", 0, 0, 0.5], ["S", "2d", "1/3", "2/3", 0.3281]]}}, "notes_on_the_results": {"notes": ["The crystal's relaxation began in space group P-3m1 with 4 atoms in the primitive cell, and didn't keep that symmetry.", "Through its 3 S, Tl shares a face with 1 Cr, and corners with 2 Tl (Tl–S–Tl 74°) and 6 Cr. Through its 6 S, Cr shares a face with 1 Tl, edges with 6 Cr, and corners with 6 Tl.", "The strongest bonds, judged by their lengths, form layers, and the shortest contact between those is Tl–Tl at 3.64 Å.", "Another structure of this formula, a measured one (COD 1530653) in space group R3m, lies 2 meV per atom above the crystal, which counts as a tie, and its volume is about 4% smaller.", "Against the structure on which the magnetic orders were first compared, the lowest one's relaxation strains the crystal by up to 1.6% and shifts atoms by up to 0.55 Å.", "Without a U, the gap in r²SCAN of a compound with moments on an open d shell can be several times too narrow."]}, "run_times": {"relaxation_and_ground_state": ["The learned potential PET-OMat, first guess at the structure, which DFT may not use (4 atoms): 13 s on 4 vCPUs (Intel Xeon).", "Our DFT code, r²SCAN single point, 12 runs: from 6 s (4 atoms, 500 k-points, spin-polarised, light settings) to 21 s (16 atoms, 30 k-points, spin-polarised) on 4 vCPUs (Intel Xeon), summing to 2.0 min.", "Our DFT code, r²SCAN single point, 11 runs (spin-polarised): from 6 s to 21 s (both of those: 16 atoms, 144 k-points, light settings) on 16 vCPUs (Intel Xeon), summing to 2.3 min.", "Our DFT code, r²SCAN relaxation (4 atoms, 243 k-points, spin-polarised, 5 steps): 12 s on 4 vCPUs (Intel Xeon).", "Our DFT code, r²SCAN relaxation, 8 runs (spin-polarised): from 15 s (16 atoms, 60 k-points, 2 steps) to 2.2 min (16 atoms, 1,000 k-points, 2 steps) on 16 vCPUs (Intel Xeon), summing to 5.4 min.", "Our DFT code, r²SCAN single point with band energies, 4 runs (16 atoms, spin-polarised): from 10 s (36 k-points, bands at 14 k-points) to 3.6 min (1,000 k-points, bands at 133 k-points) on 16 vCPUs (Intel Xeon), summing to 8.2 min.", "Our DFT code, r²SCAN+SOC single point with band energies (16 atoms, 36 k-points, bands at 14 k-points): 30 s on 16 vCPUs (Intel Xeon).", "Together these used 4.5 vCPU-hours."]}}